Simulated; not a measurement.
{"property": "core-level binding energies and their shifts (XPS)", "surface": "amorphous SiO₂ with 2.1 OSiMe₃ and 2.1 OH per nm²", "species": "HfBr4 (hafnium tetrabromide), adsorbed whole. Its Hf is bonded to 2 O of the surface.", "structure_from": "r²SCAN+rVV10 in our DFT code relaxed it, after a search with a learned potential. It's the lowest structure found in which the adsorbate stays whole, and its reactions, which may lead lower, weren't searched for. In that functional it lies at -1.40 eV from the clean slab and the free adsorbate.", "series": ["Core levels after adsorption of compounds of Hf on amorphous SiO₂ with 2.1 OSiMe₃ and 2.1 OH per nm², changing the ligands", "Core levels after adsorption of HfBr4 on amorphous SiO₂, changing how the surface is ended"], "slab": "The slab was cut from a glass that the learned potential PET-MAD-S 1.6 quenched from the melt, and that r²SCAN+rVV10 relaxed to zero stress. Its lower part is held, and the cut bonds there are capped with H or OH. That potential chose which silanols to condense, and annealed the top, and r²SCAN+rVV10 then chose among several forms. SiMe₃ took the place of H in half of the silanols. Here its cell has 60 O, 32 Si, 36 H, 9 C, Hf and 4 Br in all, on 1.45 nm², which makes 0.69 of the added species per nm². This is one patch of 1.5 nm² of one glass, whose sites differ from each other and from other patches'. It has strained small rings, and hollows about 5 Å deep. The clean face is metastable, as a rearranged form of a slab of 137 atoms lies about 0.1 eV lower in r²SCAN+rVV10.", "definition": "A binding energy is the energy that takes one electron out of that atom's core shell, with the other electrons relaxed and the nuclei held, as in the main line of an X-ray photoelectron spectrum (XPS). It counts from the clean face's vacuum level, with the substrate's own lines held where they are on the clean face, as spectra are aligned in practice. A measured spectrum counts from the sample's Fermi level, and so lies several eV lower, so it's the distances between the lines here, the substrate's included, that compare with one. A shift is this line less the other, so that a positive one is a higher binding energy. Its initial-state part is the change in the depth of the shell's Kohn–Sham level without a hole, and its final-state part is the rest, which is negative where the hole is better screened. Satellites, multiplets and vibrations are left out.", "method": "Plane-wave PAW DFT in VASP 6.6.1, in r²SCAN, HSE06 and PBEsol, all on that one structure, with a cutoff of 450 eV, real-space projectors, Gaussian smearing of 0.05 eV, the Γ point, and the Coulomb kernel cut off across the vacuum. The PAW files are O, Si_GW, H, C, Hf_sv_GW and Br_GW. Each energy is the difference of two self-consistent total energies, with and without the hole (ΔSCF). The hole is spherical and has no spin, and the rest of the core is frozen. The runs have no spin. The electron leaves the slab. Our own classical correction turns the thin slab, with a hole in every cell, into a thick solid with one hole. It treats the hole as a charge in a layered dielectric (after Komsa and Pasquarello, Phys. Rev. Lett. 110, 095505, 2013), whose permittivity is the slab's own answer to a field in r²SCAN. With a hole the bands' fillings are held, with few or no empty bands, so VASP's warnings of too few bands and of their order are expected. The energy is minimised until a step gains under 3 meV, or for at most 16 steps (twice, if those still gain over 30), in PBEsol from the ground state's orbitals, and then in each other functional from the last one's. That aims at the state which grows out of the ground state, though where the hole pulls an empty level down, electrons can drift into it. Charges are Bader's, from critic2, and count the hole's own. They're only a rough guide to a shift, since a hole makes its atom's basin swell, and the border between two atoms of one element moves easily. So a species' gain of Bader electrons overstates what the hole draws from the slab, most of all where its atom is bonded to the surface. A bond here is a distance within about 0.4 Å of the sum of two covalent radii.", "scale": "The calculation gives only differences, so each functional is made to match one measured line of each element, which no shift depends on: Hf 4f7/2 at 14.2 eV from the Fermi level in hafnium (as given by the X-Ray Data Booklet), with HSE06 made to match r²SCAN on HfCl4 gas instead; Br 3d5/2 at 77.36 eV in HBr gas (as given by Beach, 1985); O 1s at 539.9 eV in H2O gas (as given by Ozaki et al., 2016); Si 2p3/2 at 107.1 eV in SiH4 gas (our estimate from the 107.3 eV that Ozaki et al., 2016 give for Si 2p, which we take for the doublet's centre). ", "known_errors": "Our lab check was on OH, water and small molecules on oxides, half of them on TiO₂. r²SCAN missed 14 measured shifts between two lines of one element in one sample by 0.30 eV on average, or 11% of their mean size (HSE06 by 0.31 eV and PBEsol by 0.29 eV), and by 1.1 at most, and had the right sign in 14 of the 14 of 0.2 eV or more. It missed 4 distances between lines of unlike elements by 0.34 eV on average, or 0.16% (HSE06 by 0.26 eV and PBEsol by 0.53 eV), and by 0.5 at most. That met our own marks. It had no case like this one, with such a species on this sort of substrate, so these values' errors may be larger. A transition metal's own line in a compound is less sure: r²SCAN missed 6 measured shifts of Ti, Cr, Fe and Co between gases by 0.45 eV on average, or 18% (HSE06 by 0.30 eV). The scale of Hf is set in a metallic crystal, and carries over to other materials less well. On such scales r²SCAN's binding energies of gases were off from measurements by -0.1 to +0.1 eV for Sn, -1.2 to -0.3 eV for Ti, -1.1 to -0.3 eV for Cr, +0.3 to +0.4 eV for Fe and +0.2 to +0.9 eV for Co (at most 0.3%), and no other element was tested. A distance between such a line and another element's has that error too, and shifts between like compounds should be surer. On the molecules by which we chose the PAW files, r²SCAN's shifts differed on average from those of all-electron PySCF, whose whole core relaxes, by 0.04 eV for Hf (2%; 3 molecules; 0.25 eV in the final-state part alone), 0.08 eV for Br (3%; 4 molecules; 0.01 eV in the final-state part alone), 0.03 eV for O (2%; 8 molecules; 0.05 eV in the final-state part alone) and 0.18 eV for Si (7%; 6 molecules; 0.11 eV in the final-state part alone). In tests on a few insulators and semiconductors, a line moved by 0.03 eV on average and 0.16 at most with the holes twice as far apart, at the same coverage (21 holes, in PBEsol); by 0.03 eV on average and 0.10 at most with a thicker slab (9 holes, in PBEsol); by 0.01 eV on average and 0.08 at most with a finer k-mesh (15 holes, in PBEsol); by 0.03 eV on average and 0.13 at most with a cutoff of 600 eV and exact projectors (9 holes, in r²SCAN). Between our thin slabs of one compound, the distance of the substrate's own lines from each other varies by up to about 0.4 eV (0.7 in SrTiO₃). No shift of a surface species from a free molecule was checked against measurements, and such a one also has the error of the face's vacuum level. The lines are for this coverage, and include the field of the species in the other cells. In three PBEsol tests outside metals, a quarter of the coverage moved a line by 0.14 to 0.37 eV, or 14 to 27% of the species' change to the vacuum level. A line also depends on its structure: bonds 0.02 Å shorter moved one molecule's Hf 4f by 0.22 eV.", "substrate": {"about": "Its own lines are of a hole on one atom near the clean slab's middle, which is only 7 Å under its outermost atoms, moved by their initial-state shifts to the mean of that element's atoms there.", "binding_energy_eV": {"Si 2p3/2": {"r²SCAN": 108.38, "HSE06": 108.42, "PBEsol": 108.13}, "O 1s": {"r²SCAN": 537.58, "HSE06": 537.54, "PBEsol": 537.54}}, "standard_deviation_of_those_atoms'_levels_in_r²SCAN_eV": {"Si": 0.18, "O": 0.16}, "electronic_permittivity_in_the_slab's_middle_in_r²SCAN": 2.3, "change_of_the_vacuum_level_from_the_clean_face's_in_r²SCAN_eV": 0.75}, "lines": [{"line": "Hf 4f7/2", "atom": "Hf1", "which_is": "Hf in HfBr4, bonded to 4 Br, and to 2 O of the surface", "atoms_like_it_with_itself": 1, "bond_lengths_ang": {"Br": [2.48, 2.5, 2.56, 2.57], "surface O": [2.29, 2.37]}, "height_over_the_clean_face's_outermost_heavy_atom_ang": -1.5, "binding_energy_eV": {"r²SCAN": 21.99, "HSE06": 22.0, "PBEsol": 21.53}, "shifts": [{"from": "free HfBr4's Hf bonded to 4 Br", "eV": {"r²SCAN": -1.89, "HSE06": -1.88, "PBEsol": -1.97}, "initial-state_part_in_r²SCAN_eV": -1.1, "final-state_part_in_r²SCAN_eV": -0.79}], "in_r²SCAN": {"bader_charge_without_and_with_the_hole_e": [2.32, 2.24], "species'_gain_of_bader_electrons_with_the_hole": 0.17, "correction_for_the_hole's_images_already_included_eV": 2.41}}, {"line": "Br 3d5/2", "atom": "Br2", "which_is": "Br in HfBr4, bonded to Hf", "atoms_like_it_with_itself": 2, "bond_lengths_ang": {"Hf": [2.56]}, "height_over_the_clean_face's_outermost_heavy_atom_ang": -0.2, "binding_energy_eV": {"r²SCAN": 73.38, "HSE06": 73.39, "PBEsol": 73.39}, "shifts": [{"from": "free HfBr4's Br bonded to Hf", "eV": {"r²SCAN": -2.79, "HSE06": -2.81, "PBEsol": -2.79}, "initial-state_part_in_r²SCAN_eV": -1.99, "final-state_part_in_r²SCAN_eV": -0.8}], "in_r²SCAN": {"bader_charge_without_and_with_the_hole_e": [-0.62, 0.09], "species'_gain_of_bader_electrons_with_the_hole": 0.11, "correction_for_the_hole's_images_already_included_eV": 2.44}}, {"line": "Br 3d5/2", "atom": "Br3", "which_is": "Br in HfBr4, bonded to Hf", "atoms_like_it_with_itself": 2, "bond_lengths_ang": {"Hf": [2.5]}, "height_over_the_clean_face's_outermost_heavy_atom_ang": 0.2, "binding_energy_eV": {"r²SCAN": 73.75, "HSE06": 73.76, "PBEsol": 73.75}, "shifts": [{"from": "free HfBr4's Br bonded to Hf", "eV": {"r²SCAN": -2.42, "HSE06": -2.44, "PBEsol": -2.43}, "initial-state_part_in_r²SCAN_eV": -1.62, "final-state_part_in_r²SCAN_eV": -0.8}], "in_r²SCAN": {"bader_charge_without_and_with_the_hole_e": [-0.58, 0.1], "species'_gain_of_bader_electrons_with_the_hole": 0.11, "range_of_the_like_atoms'_initial-state_shifts_from_this_one_eV": [0.0, 0.08], "correction_for_the_hole's_images_already_included_eV": 2.47}}, {"line": "O 1s", "atom": "O4", "which_is": "surface O bonded to H and Si, and to Hf of the species", "atoms_like_it_with_itself": 2, "bond_lengths_ang": {"H": [0.99], "Si": [1.63], "species Hf": [2.37]}, "hydrogen_bonds": ["donated to O, 1.69 Å from the H"], "height_over_the_clean_face's_outermost_heavy_atom_ang": -2.7, "binding_energy_eV": {"r²SCAN": 538.13, "HSE06": 538.12, "PBEsol": 538.03}, "shifts": [{"from": "the substrate's own line", "eV": {"r²SCAN": 0.55, "HSE06": 0.58, "PBEsol": 0.48}, "initial-state_part_in_r²SCAN_eV": 0.54, "final-state_part_in_r²SCAN_eV": 0.01}], "in_r²SCAN": {"bader_charge_without_and_with_the_hole_e": [-1.53, -0.91], "correction_for_the_hole's_images_already_included_eV": 2.34}}], "agreement_of_the_functionals": {"shifts_whose_sign_they_agree_on": 4, "shifts_whose_sign_they_disagree_on": 0, "their_mean_span": "0.05 eV, or 3% of the shifts' mean size"}, "clean_face's_top_atoms'_binding_energies_in_r²SCAN_eV": ["O bonded to H and Si, 3.2 Å deep: 537.10", "O bonded to H and Si, 3.8 Å deep: 538.13", "O bonded to 2 Si, 4.9 Å deep: 537.47"], "structure": {"about": "In Å, with z along the outward normal. The atoms with lines are numbered, and the rest of the species and the slab's nearest atoms follow.", "cell_ang": [[12.048, 0.0, 0.0], [-0.184, 12.041, 0.0], [0.0, 0.0, 24.0]], "atoms": ["Hf1 0.00 0.00 0.00", "Br2 2.18 0.33 1.31", "Br3 -1.10 -1.43 1.72", "O4 1.38 -1.48 -1.24", "Br -1.65 -0.70 -1.84", "Br -0.98 2.21 0.54", "H 1.37 -2.47 -1.19", "Si 2.05 -0.46 -2.32", "O 1.19 0.83 -1.76", "O 1.26 -4.13 -0.92", "O 3.61 -0.23 -2.12", "O 1.78 -0.82 -3.88", "H -1.47 -3.95 0.28", "H 1.16 1.78 -2.04", "H 4.21 -1.87 1.26", "H 1.68 -2.61 1.61", "H -3.61 -2.96 -0.85", "O -4.23 0.29 -3.44", "O -1.58 3.83 -2.18", "H -4.10 -0.16 0.20", "H 0.92 4.82 0.15", "H 1.05 -3.71 2.83", "H -4.46 -0.77 1.80", "O 1.09 -4.05 -3.55", "C 1.62 -3.66 1.90", "H -1.37 -5.00 1.69", "C -1.01 -4.86 0.67"]}, "run_times": ["the ground state of a slab in VASP, in PBEsol and then r²SCAN and then HSE06, with its answer to a field (142 atoms): 1,251 s on 16 vCPUs (Intel Xeon).", "a core hole of a slab in VASP, in PBEsol and then r²SCAN and then HSE06, 4 runs (142 atoms): 754 to 943 s each on 16 vCPUs (AMD EPYC, Intel Xeon)."]}